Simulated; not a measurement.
{"formula": "MoCr10C3", "space_group": "Fm-3m", "property": "magnetic ground state among collinear orders", "method": {"name": "r²SCAN", "program": "dft", "known_error": "On metals of V to Ni other than oxides and halides in our tests, it told rightly whether a magnet has a net moment or is an antiferromagnet in 82 of 96, made strong magnets' net moments 14% too large on average, and gave moments to 13 of 22 that have no magnetic order. Its competing phases and elements may have used any of our builds. Put on one zero, their energies agreed within 0.13 meV per atom in nine of ten, but about one magnetic run in fifty ended in another state."}, "notes": ["The moments are spins alone, and a site's is that within a sphere whose radius is about 0.4 of its atom's shortest bond.", "A label such as Cr1 counts that element's sites, in the structure's order.", "r²SCAN puts the magnetic metals Cr, Fe and Co too low in energy beside many of their compounds, so one that has been made can seem unstable, most of all where that element is among its competing phases.", "Plain r²SCAN's moments in the antiferromagnetic metals that we tested were about right where the measured ones are large, but 1 to 2 μB too high where those are about 2 μB or less. Plain r²SCAN also gives moments, small or large, to many metals that have no magnetic order."], "caution": "Some of these results are doubtful; see the notes after them.", "values": {"magnetic_order": "antiferromagnetic", "kind_of_order_is_decided_in_this_method": true, "net_moment_μB_per_formula_unit": 0.0, "site_moments_μB": {"Mo": [0.75, -0.75], "Cr1": [1.64, -1.64, 1.42, -1.42], "Cr2": {"from": -2.14, "to": 2.14}, "C": [0.06, -0.06, 0.0]}, "list_of_orders": [{"order": "the ground state's order (spins opposed in all of the Cr2–Cr2 pairs at 2.42 Å, all of the Cr1–Cr1 pairs at 2.48 Å, all of the Cr1–Mo pairs at 2.52 Å and 2/3 of the Cr2–Cr2 pairs at 2.60 Å)", "energy_meV_per_magnetic_atom": -90}, {"order": "spins opposed in all of the Cr2–Cr2 pairs at 2.42 Å, all of the Cr1–Cr1 pairs at 2.48 Å and 2/3 of the Cr2–Cr2 pairs at 2.60 Å (no moment on Mo)", "energy_meV_per_magnetic_atom": -82}, {"order": "spins opposed in all of the Cr2–Cr2 pairs at 2.42 Å, 1/3 of the Cr1–Cr1 pairs at 2.48 Å and 2/3 of the Cr2–Cr2 pairs at 2.60 Å (no moment on Mo and 0.2 to 2.0 μB on Cr)", "energy_meV_per_magnetic_atom": -76}, {"order": "no moments", "energy_meV_per_magnetic_atom": 0}]}, "structure": {"cell": {"a": 10.778}, "sites": [["Mo", "8c", 0.25, 0.25, 0.25], ["Cr", "32f", 0.3848, 0.3848, 0.3848], ["Cr", "48h", 0, 0.1707, 0.1707], ["C", "24e", 0.273, 0, 0]], "relaxed_in": "r²SCAN", "starting_structure": "a calculated one from the Alexandria database"}, "ground_state": {"method": "r²SCAN", "program": "dft", "energy_above_hull_meV_per_atom": 125}, "notes_on_the_results": {"notes": ["By their coarse meshes of k-points, the list's energies can be several meV off.", "Spins are opposed in all of the Cr2–Cr2 pairs at 2.42 Å and in all of the Cr1–Cr1 pairs at 2.48 Å.", "This is the lowest state found from 34 collinear starts. The list's distances and energies, per Cr, are from rougher runs with fewer k-points, on one structure close to the final one. With the two compared states relaxed and with the full k-points, this state lies 35 meV per Cr below the state without moments. The list leaves out further states, from −64 up.", "By our own fit to the orders' energies, the couplings compete. So a non-collinear order, which this search leaves out, is likely to be lower.", "In its magnetic order, a distortion strains the crystal by up to 0.3% and shifts atoms by up to 0.08 Å, which is averaged out in the structure that is given."]}}